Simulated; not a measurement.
{"formula": "CaHfNi4Si4", "space_group": "P4/mmm", "property": "Bader charges", "method": {"name": "r²SCAN, with Bader's analysis of the density", "program": "our DFT code", "known_error": "In our tests on over 100 crystals, our DFT code's and VASP's mean charges of an element differed by 0.01 e in the median, and by about 0.3 e at most, in perchlorates, where our DFT code's match a calculation with all the electrons."}, "notes": ["A Bader charge is not an oxidation state: in a salt it's usually smaller, and in an alloy it also counts how the atoms share the space.", "Our own script averages the atoms' charges, and gives any maximum of the density on a bond between two like atoms of a non-metal or metalloid to those atoms.", "Electrons between the atoms, as in an electride, count as an atom's unless the density has a maximum there.", "The values leave out spin–orbit coupling."], "values": {"mean_charges_e": {"Ca": 1.36, "Hf": 1.77, "Ni": -0.64, "Si": -0.14}, "mean_basin_volumes_Å3": {"Ca": 12.1, "Hf": 13.9, "Ni": 13.7, "Si": 15.3}}, "structure": {"cell": {"a": 3.849, "c": 9.58}, "sites": [["Ca", "1a", 0, 0, 0], ["Hf", "1d", 0.5, 0.5, 0.5], ["Ni", "4i", 0, 0.5, 0.2584], ["Si", "2g", 0, 0, 0.3794], ["Si", "2h", 0.5, 0.5, 0.1322]], "relaxed_in": "r²SCAN", "starting_structure": "a calculated one, made by putting other elements into a structure from the Materials Project or the Crystallography Open Database and relaxing it with the learned potential PET-OMat"}, "ground_state": {"method": "r²SCAN", "program": "our DFT code", "energy_above_hull_meV_per_atom": 15, "magnetic_order": "none"}, "run_times": {"this_property": ["Our DFT code, r²SCAN single point with Bader charges (10 atoms, 600 k-points): 34 s on 4 vCPUs (AMD EPYC)."]}}